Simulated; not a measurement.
{"material": "amorphous SiO₂/largely crystalline HfO₂ with an oxide layer of 50% Ba and 50% Y, at 3.6×10¹⁴ cations/cm²", "family": "thinner and thicker dipole layers between amorphous silica and largely crystalline hafnia", "design": {"dopant": "Y", "codopant": "Ba", "share": 50, "cations": 4}, "added_cations_1e14_per_cm2": {"Ba": 1.81, "Y": 1.81}, "method": "Learned potentials made this structure. NEP89 quenched the two films, and PET-MAD relaxed them, and then, with every mass set to 25 u, melted the middle of the stack at 5000 K, held it at 3200 K for 4.5 ps, cooled it to 1400 K in 9 ps and then to 100 K, and relaxed it. r²SCAN at 500 eV (PAW, Γ point, dipole correction) then relaxed it for up to 12 steps, towards 0.12 eV/Å. Atoms tagged 0 stayed where the potentials put them, and those tagged 2 moved as one body. The undoped stacks' and crystalline oxides' values were calculated beforehand in the DFT code, with the same PAW files. A threshold shift is the vacuum step of a blank, which is the same stack with a layer of HfO₂, less this stack's. The blank's layer has as many cations as this one. What HSE06 adds to the blank is taken from a blank with eight. No cell was tested for whether bonds still join the silica to the hafnia.", "check_against_measurements": "At this dose the method failed its check. With La, Al and Y, mean shifts from the blank were 0.165 V off, where predicting no shift gives 0.166, though the three came out in the measured order. From the stack with no layer, which wasn't the check's zero, they were 0.05 V off. The measured values were interpolated or scaled from other doses, and the other elements and quantities are unchecked at this one. No measured shift was compared for Ba. Measured with Y alone, in other stacks: −0.14 V for 0.1 nm of its oxide, and −0.22 V for 0.7 nm (Zheng et al., IEEE Transactions on Electron Devices, 2022).", "limits": "There is no silicon channel, gate metal or fixed charge, and the layer was put at the interface by hand. The potentials have no explicit long-range electrostatics. PET-MAD's energies favour large dipoles more than r²SCAN's do, so it probably exaggerates differences between layers. The slab's free faces can set its gap. The melt's height is fixed by an assumed volume for each oxide, which the added thickness mostly repeats.", "note": "This is one small glass. Its step scatters from glass to glass by 0.6 to 1.2 V, depending on the layer, so only the mean of many is a prediction. A state's shares are as the DFT code divides it among the atoms, and another division would give other shares.", "zero_of_the_shifts": "The blank only adds HfO₂ to HfO₂, which should shift nothing, yet its vacuum step lies 0.21 ± 0.05 V from that of the stack with no layer, for an unknown cause. So the zero of these shifts is unsure by about that much, and those from the blank were mostly more negative than the measured ones.", "threshold_shift_of_all_cells_V": {"mean": -0.535, "standard_error": 0.074, "cells": 128, "mean_from_the_stack_with_no_layer": -0.322}, "r2SCAN": {"vacuum_step_hafnia_less_silica_eV": -0.556, "slab_gap_eV": 4.498, "highest_filled_state_shares": {"O": 0.95, "Si": 0.0, "Hf": 0.05, "Ba": 0.0, "Y": 0.0}, "lowest_empty_state_shares": {"O": 0.67, "Si": 0.16, "Hf": 0.06, "Ba": 0.06, "Y": 0.04}, "threshold_shift_V": -0.818, "largest_force_left_eV_per_angstrom": 0.259, "dopants": {"Ba": {"effective_coordination_number": 3.97, "oxygen_bond_angstrom": 2.604, "share_of_its_oxygens_on_Si": 0.75, "share_of_its_oxygens_on_Hf": 0.38}, "Y": {"effective_coordination_number": 4.95, "oxygen_bond_angstrom": 2.241, "share_of_its_oxygens_on_Si": 0.7, "share_of_its_oxygens_on_Hf": 0.5}}, "Si_O_Si_bridges": 44, "oxygens_on_one_Si": 8, "O_O_bonds": 0}, "structure_from_the_learned_potentials": {"cell_angstrom": [10.5, 10.5, 28.0], "elements": "O O O O Si O Si O O O O O Si O O Si Si Si O Si Si O O O Si O Si O O Si O O O Si O O O O O Si Si O O Si O O O O O Si Si O O O O O O Si Si O Si O O O Si Si O O Si O O Si O Hf Hf O O O O O O O O O O O O Hf O O Hf Hf O O O Hf Hf O O Hf O Hf Hf O Hf Hf Hf Hf O O Hf O Hf O O O O O O O O O O Hf O O O O Hf Hf Hf Hf O O O O Hf O Hf O O Hf O O Ba Y O O O Ba O O Y", "tags": "010011110010000101000110111100010010000011101100100010111111000110101101212112222211122112221222111211121121112222121111211121222112122222212111111111111", "positions_angstrom": [[7.958, 3.794, 7.807], [6.062, 8.824, 10.326], [5.118, 6.359, 5.507], [9.864, 5.05, 6.256], [2.995, 9.547, 9.78], [1.024, 2.826, 10.101], [3.824, 4.676, 10.622], [7.292, 9.565, 12.875], [9.252, 0.925, 7.958], [0.346, 1.408, 5.825], [4.626, 3.577, 11.557], [6.62, 9.999, 7.821], [1.799, 3.466, 8.769], [5.679, 4.941, 7.596], [5.818, 0.955, 5.648], [9.975, 7.676, 12.411], [1.825, 1.175, 6.503], [6.173, 9.591, 14.068], [1.164, 7.209, 6.714], [4.845, 2.131, 6.199], [5.746, 4.946, 5.963], [6.564, 3.374, 9.853], [6.852, 2.337, 12.397], [1.703, 10.051, 6.508], [1.102, 1.284, 10.708], [5.808, 7.172, 12.116], [6.396, 6.159, 10.915], [6.916, 4.928, 11.869], [5.318, 7.782, 7.837], [0.31, 5.913, 7.288], [3.46, 8.271, 6.162], [2.648, 5.342, 11.408], [8.858, 8.914, 8.987], [5.643, 9.071, 8.77], [3.518, 8.549, 11.008], [2.117, 8.838, 8.587], [7.311, 4.863, 5.498], [4.976, 3.59, 5.447], [1.847, 2.175, 7.791], [2.095, 8.552, 6.989], [9.043, 7.351, 9.518], [0.763, 0.767, 14.854], [8.226, 0.331, 10.65], [9.296, 1.217, 6.329], [0.882, 7.412, 13.104], [3.279, 3.879, 9.283], [4.357, 10.012, 9.088], [9.771, 6.56, 8.313], [7.582, 6.69, 9.927], [6.4, 3.652, 8.28], [5.002, 7.804, 6.237], [8.697, 2.614, 5.753], [8.83, 6.828, 13.16], [8.28, 0.032, 5.779], [0.104, 0.288, 9.954], [9.757, 9.272, 12.196], [5.042, 5.724, 10.14], [9.149, 10.498, 9.31], [8.522, 10.312, 12.178], [9.989, 7.136, 10.824], [6.719, 10.214, 6.184], [3.318, 1.574, 5.925], [5.481, 2.404, 7.709], [0.872, 1.519, 12.307], [10.48, 1.592, 13.718], [8.514, 4.124, 6.31], [2.455, 0.394, 10.531], [6.064, 8.851, 5.559], [6.241, 3.424, 11.451], [6.177, 8.183, 14.888], [1.253, 4.799, 8.02], [5.057, 8.554, 11.609], [6.268, 2.473, 20.73], [8.769, 9.506, 18.413], [7.733, 2.471, 22.122], [10.188, 9.433, 16.965], [10.126, 4.235, 18.893], [1.015, 5.973, 20.733], [1.015, 9.478, 20.729], [1.018, 2.476, 20.739], [8.991, 9.486, 20.532], [3.779, 7.727, 22.488], [2.12, 2.576, 16.842], [9.026, 0.89, 13.29], [10.182, 5.983, 16.931], [6.585, 4.219, 22.552], [3.742, 9.488, 20.533], [0.876, 0.769, 17.06], [7.602, 0.767, 18.675], [3.777, 4.225, 22.499], [5.155, 7.722, 21.023], [7.738, 5.97, 22.121], [7.476, 6.252, 16.54], [1.34, 7.726, 22.541], [8.993, 2.474, 20.54], [5.149, 0.724, 21.022], [6.126, 4.227, 16.98], [7.387, 9.511, 16.923], [10.155, 2.516, 16.947], [10.399, 0.726, 21.024], [4.873, 0.728, 18.852], [6.188, 7.82, 17.17], [3.49, 9.47, 18.372], [6.59, 7.721, 22.548], [3.576, 5.963, 18.397], [6.16, 0.689, 17.184], [7.738, 9.475, 22.118], [3.525, 2.486, 18.376], [10.148, 0.746, 18.814], [2.359, 0.688, 18.476], [2.487, 5.973, 22.118], [6.265, 9.473, 20.733], [2.486, 2.475, 22.127], [9.025, 4.225, 22.496], [2.369, 4.238, 18.749], [1.333, 0.723, 22.551], [4.857, 9.503, 16.909], [6.575, 4.255, 14.941], [2.371, 7.731, 18.733], [7.624, 4.267, 18.358], [9.024, 0.723, 22.497], [10.137, 7.709, 18.901], [4.887, 4.236, 18.82], [8.738, 6.015, 18.334], [6.582, 0.724, 22.547], [4.975, 5.985, 16.888], [3.775, 0.726, 22.495], [1.337, 4.227, 22.553], [10.402, 7.726, 21.02], [8.752, 2.463, 18.379], [0.939, 7.691, 17.34], [10.401, 4.223, 21.027], [7.618, 7.711, 18.652], [8.992, 5.976, 20.536], [9.029, 7.727, 22.489], [3.745, 5.971, 20.536], [2.486, 9.478, 22.117], [3.742, 2.478, 20.541], [5.15, 4.22, 21.027], [2.139, 5.974, 16.879], [6.266, 5.969, 20.736], [0.955, 4.238, 17.335], [4.899, 7.728, 18.837], [9.919, 3.052, 14.057], [0.564, 4.809, 12.385], [7.114, 6.256, 14.276], [2.145, 9.299, 16.665], [4.866, 9.45, 12.978], [6.232, 0.472, 14.893], [2.297, 9.27, 13.99], [4.949, 2.494, 16.917], [7.455, 2.313, 16.673], [7.588, 2.388, 14.435]]}, "structure_after_r2SCAN": {"cell_angstrom": [10.5, 10.5, 28.0], "elements": "O O O O Si O Si O O O O O Si O O Si Si Si O Si Si O O O Si O Si O O Si O O O Si O O O O O Si Si O O Si O O O O O Si Si O O O O O O Si Si O Si O O O Si Si O O Si O O Si O Hf Hf O O O O O O O O O O O O Hf O O Hf Hf O O O Hf Hf O O Hf O Hf Hf O Hf Hf Hf Hf O O Hf O Hf O O O O O O O O O O Hf O O O O Hf Hf Hf Hf O O O O Hf O Hf O O Hf O O Ba Y O O O Ba O O Y", "tags": "010011110010000101000110111100010010000011101100100010111111000110101101212112222211122112221222111211121121112222121111211121222112122222212111111111111", "positions_angstrom": [[7.958, 3.794, 7.807], [6.084, 8.805, 10.296], [5.118, 6.359, 5.507], [9.864, 5.05, 6.256], [2.988, 9.54, 9.758], [1.028, 2.806, 10.053], [3.778, 4.778, 10.567], [7.27, 9.699, 12.854], [9.252, 0.925, 7.958], [0.346, 1.408, 5.825], [4.55, 3.7, 11.55], [6.62, 9.999, 7.821], [1.799, 3.466, 8.769], [5.679, 4.941, 7.596], [5.818, 0.955, 5.648], [9.951, 7.777, 12.416], [1.825, 1.175, 6.503], [6.01, 9.723, 13.872], [1.164, 7.209, 6.714], [4.845, 2.131, 6.199], [5.746, 4.946, 5.963], [6.51, 3.408, 9.85], [6.729, 2.372, 12.352], [1.703, 10.051, 6.508], [1.112, 1.289, 10.641], [5.749, 7.189, 12.045], [6.38, 6.193, 10.828], [6.861, 4.984, 11.822], [5.318, 7.782, 7.837], [0.31, 5.913, 7.288], [3.46, 8.271, 6.162], [2.632, 5.494, 11.348], [8.858, 8.914, 8.987], [5.643, 9.071, 8.77], [3.481, 8.463, 10.904], [2.117, 8.838, 8.587], [7.311, 4.863, 5.498], [4.976, 3.59, 5.447], [1.847, 2.175, 7.791], [2.095, 8.552, 6.989], [9.077, 7.365, 9.53], [0.489, 0.899, 14.643], [8.173, 0.367, 10.563], [9.296, 1.217, 6.329], [0.839, 7.621, 13.206], [3.275, 3.913, 9.262], [4.357, 10.012, 9.088], [9.771, 6.56, 8.313], [7.606, 6.697, 9.898], [6.4, 3.652, 8.28], [5.002, 7.804, 6.237], [8.697, 2.614, 5.753], [8.775, 6.988, 13.169], [8.28, 0.032, 5.779], [0.102, 0.269, 9.938], [9.717, 9.392, 12.214], [5.026, 5.78, 10.054], [9.147, 10.492, 9.294], [8.482, 10.423, 12.108], [10.008, 7.26, 10.842], [6.719, 10.214, 6.184], [3.318, 1.574, 5.925], [5.481, 2.404, 7.709], [0.935, 1.513, 12.237], [10.402, 1.819, 13.476], [8.514, 4.124, 6.31], [2.461, 0.38, 10.508], [6.064, 8.851, 5.559], [6.154, 3.49, 11.437], [5.893, 8.273, 14.613], [1.253, 4.799, 8.02], [4.999, 8.551, 11.503], [5.652, 2.583, 20.296], [8.157, 9.609, 18.019], [7.117, 2.58, 21.688], [9.537, 9.535, 16.527], [9.513, 4.313, 18.454], [0.399, 6.083, 20.299], [0.4, 9.587, 20.296], [0.402, 2.586, 20.306], [8.375, 9.596, 20.098], [3.163, 7.837, 22.055], [1.458, 2.685, 16.465], [8.939, 1.177, 13.04], [9.532, 6.065, 16.47], [5.97, 4.328, 22.118], [3.126, 9.597, 20.099], [0.29, 0.825, 16.707], [6.99, 0.871, 18.309], [3.162, 4.335, 22.065], [4.539, 7.831, 20.589], [7.122, 6.08, 21.687], [6.851, 6.321, 16.277], [0.725, 7.836, 22.108], [8.378, 2.584, 20.106], [4.533, 0.833, 20.588], [5.56, 4.334, 16.593], [6.736, 9.619, 16.618], [9.415, 2.579, 16.43], [9.784, 0.836, 20.59], [4.25, 0.829, 18.42], [5.591, 7.913, 16.791], [2.879, 9.563, 17.94], [5.975, 7.831, 22.114], [2.947, 6.053, 17.926], [5.551, 0.813, 16.81], [7.122, 9.584, 21.685], [2.908, 2.612, 17.951], [9.533, 0.866, 18.407], [1.767, 0.804, 18.095], [1.872, 6.083, 21.685], [5.649, 9.582, 20.299], [1.87, 2.584, 21.693], [8.409, 4.335, 22.062], [1.738, 4.38, 18.29], [0.718, 0.833, 22.117], [4.203, 9.614, 16.413], [6.319, 4.346, 14.642], [1.746, 7.779, 18.205], [7.006, 4.384, 18.021], [8.409, 0.832, 22.063], [9.545, 7.803, 18.439], [4.269, 4.353, 18.389], [8.129, 6.123, 17.95], [5.966, 0.833, 22.114], [4.333, 6.078, 16.413], [3.16, 0.836, 22.061], [0.721, 4.337, 22.12], [9.787, 7.836, 20.586], [8.126, 2.566, 18.002], [0.291, 7.794, 16.838], [9.786, 4.332, 20.594], [7.006, 7.818, 18.293], [8.376, 6.086, 20.102], [8.414, 7.837, 22.055], [3.129, 6.081, 20.102], [1.871, 9.588, 21.683], [3.127, 2.588, 20.107], [4.534, 4.329, 20.593], [1.508, 6.008, 16.309], [5.65, 6.079, 20.303], [0.296, 4.322, 16.897], [4.265, 7.843, 18.396], [10.032, 3.334, 13.793], [1.432, 5.17, 13.409], [6.949, 6.351, 14.032], [1.505, 9.458, 16.316], [4.792, 9.595, 12.723], [5.926, 0.625, 14.644], [2.236, 9.683, 13.814], [4.285, 2.624, 16.462], [6.772, 2.466, 16.412], [7.489, 2.536, 14.346]]}, "run_times": ["melt and quench of 2 cells with the learned potential PET-MAD, 64 runs (153 atoms): 1,870 to 5,090 s each on 4 vCPUs (AMD EPYC, Intel Xeon).", "r²SCAN relaxation, 128 runs (153 atoms): 103 to 1,250 s each on 16 vCPUs (AMD EPYC, Intel Xeon).", "HSE06 single point, 4 runs (153 atoms): 381 to 768 s each on 16 vCPUs (AMD EPYC, Intel Xeon)."]}